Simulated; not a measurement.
{"formula": "BaPu(AsO4)2", "space_group": "C2/m", "property": "effective masses", "method": {"name": "r²SCAN without spin–orbit coupling or phonons, as the bare bands' conductivity masses, averaged over each edge's carriers at 300 K", "program": "The DFT code and BoltzTraP2 26.3.1"}, "notes": ["A carrier's mass is the harmonic mean over directions.", "The distance to the next band is the least at one k-point, among the states within 0.1 eV of the edge.", "A density-of-states mass is that of one band with both spins which would hold as many carriers.", "The moments are held in their order, which a real crystal may have lost at 300 K. Another order, even of nearly the same energy, can halve or double a heavy mass.", "Values are capped at 50 mₑ. A heavier mass is only rough, and the interpolation's noise can make it far too light.", "In reality an actinide's 5f bands are much changed by spin–orbit coupling and by correlation, which are left out, so the figures for any edge that is made of them are only a rough guide.", "Coordinates of k are in the reciprocal axes of the conventional cell.", "The remaining notes are on the crystal's structure and ground state.", "A partly filled 5f shell has several states in r²SCAN, and a calculation can end in one that is up to 0.1 eV per atom above the lowest, with another gap and another ranking of the magnetic orders.", "r²SCAN puts the filled 5f levels of plutonium too high and the empty ones too low, so the real gap may be much wider than r²SCAN's, as it was by 1.5 to 2 eV in our tests of three dioxides.", "r²SCAN can choose the wrong magnetic order, or give one to a crystal that really has none."], "caution": "Some of these results are doubtful; see the notes after them.", "structure": {"cell": {"a": 8.402, "b": 5.641, "c": 8.375, "beta": 93.27}, "sites": [["Ba", "2a", 0, 0, 0], ["Pu", "2c", 0, 0, 0.5], ["As", "4i", 0.3821, 0, 0.7305], ["O", "4i", 0.2548, 0, 0.5656], ["O", "4i", 0.3086, 0, 0.9098], ["O", "8j", 0.0053, 0.2519, 0.2886]], "relaxed_in": "r²SCAN", "starting_structure": "a calculated one from the Open Quantum Materials Database"}, "values": {"electron_mass_mₑ": "over 50", "electron_masses_by_direction_mₑ": {"along b": "over 50", "at 5° from the normal to the bc plane": "over 50", "at 5° from c": "over 50"}, "electron_density_of_states_mass_mₑ": 16, "effective_density_of_conduction_states_at_300_K_per_cm3": 1.6e+21, "conduction_bottom_at": "zone-boundary point k = (1, 0, 0)", "distance_to_the_next_conduction_band_of_its_spin_eV": 0.43, "distance_to_the_conduction_bottom_of_the_other_spin_eV": 0.93, "hole_mass_mₑ": 7.0, "hole_masses_by_direction_mₑ": {"at 7° from the normal to the bc plane": 3.9, "at 7° from c": 10, "along b": 13}, "hole_density_of_states_mass_mₑ": 4.0, "effective_density_of_valence_states_at_300_K_per_cm3": 2e+20, "valence_top_at": "Γ", "distance_to_the_next_valence_band_of_its_spin_eV": 0.23, "distance_to_the_valence_top_of_the_other_spin_eV": 1.02}, "ground_state": {"method": "r²SCAN", "program": "dft", "energy_above_hull_meV_per_atom": 20, "magnetic_order": "ferromagnetic", "kind_of_order_is_decided_in_this_method": false}, "notes_on_the_results": {"notes": ["Electrons, whose edge lies at the zone-boundary point k = (1, 0, 0): 61 mₑ along b, 74 at 5° from the normal to the bc plane and 270 at 5° from c, with a harmonic mean of 90. Their density-of-states mass, that of one band with both spins which would hold as many carriers as all their valleys do, is 16.1 mₑ. At the edge's own wavevector, the next band of its spin lies 0.79 eV higher. Among the states within 0.1 eV of the edge, that vertical distance falls to about 0.43 eV. The other spin's edge lies about 0.93 eV higher.", "HSE06 puts the valence top at zone-boundary point k = (0.5, 0.5, 0), so the holes' masses may differ from these.", "The gap of these bands, 1.21 eV, is well under HSE06's, 3.26, so their edges may be other states than the real ones, or have other shapes.", "The remaining notes are on the crystal's structure and ground state.", "The ground state's moments on plutonium are the spins alone, without the orbital moments that spin–orbit coupling brings. The real moments on plutonium, and their order, may be quite different, or they may vanish.", "The magnetic order is undecided, since the lowest states are too close to rank with confidence.", "The gap depends on the order: in r²SCAN and on the same k-points, another state, with opposed spins and no net moment, has a gap that is 0.07 eV wider."], "on_the_method": {"known_error": "We have no test on magnets or on bands as narrow as its electrons' and holes', whose masses depend strongly on the functional, and whose real carriers often hop as small polarons."}}, "run_times": {"this_property": ["r²SCAN single point with band energies, 5 runs (12 atoms, 240 k-points, spin-polarised): from 16 s (bands at 1 k-point) to 87 s (bands at 320 k-points) on 16 vCPUs, summing to 4.3 min.", "BoltzTraP2, band interpolation and Boltzmann transport (12 atoms, 5 bands, 307 irreducible k-points): 7 s on 4 vCPUs (AMD EPYC).", "Together these used 69 vCPU-minutes."]}}